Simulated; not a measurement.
{"film": "amorphous In–Zn oxide (In:Zn = 1:3)", "defect": "an oxygen vacancy", "method": "Plane-wave PAW DFT in VASP 6.6.1, with the potentials In_d, Ga_d_GW, Zn, O and H, at 450 eV, in a periodic amorphous cell of about 72 metal atoms, made self-consistent at the one k-point (¼, ¼, ¼). Each run begins with a rough one in PBEsol, which in a charged cell gives a BRMIX warning, as it starts from neutral atoms. Every run is a single point at a structure that r²SCAN relaxed in our DFT code, in a cell that a learned potential had quenched. A defect's structure is a minimum from a search about one site. It needn't be the lowest there, nor its charge the stable one. The cell has one defect for about 100 O, and a uniform background cancels any charge. Its O are matched to the perfect film's by the least movement, which also names any vacant site, and a distance from the defect is from the nearest of that site and its H. The O K edge is the absorption of X-rays by one O's 1s electron, in the dipole approximation, as the mean of three polarisations. The cell is made self-consistent, without spin, with a whole 1s electron or half of one taken from that O and from the cell, in the meta-GGA r²SCAN or LAK. With that density held, the empty levels are found at four special k-points. A line's energy is its level, plus the cost in total energy of the whole hole in the same functional, plus one constant for each method, which puts crystalline ZnO's highest peak at 537.6 eV, the median of seven published spectra, which span 1.1 eV. Lines are Gaussians, 1 eV wide at half height, and there are no vibrations or excitations of a second electron. Everything is for 528 to 548 eV. The edge is where the cross-section first reaches 0.25 Mb, the mean energy is weighted by it, and a peak is a maximum that stands out by 3% of the highest. An initial-state shift is the depth of r²SCAN's 1s level with no hole, less the mean in the perfect cell. For that, the levels of the half of the atoms that lie furthest from the defect are aligned with the perfect cell's. The O is the hydroxyl's, or at a vacancy the one within 4 Å whose level the vacancy changes most, up or down. It's compared with the O at the same site of the perfect film. A film's spectrum would be the mean over all its O. The initial-state shifts aren't corrected for the charged defect's periodic images or background. In, Ga and Zn count as bonded to O within 2.65, 2.35 and 2.5 Å, and to H within 2.45, 2.2 and 2.25, and H to O within 1.3.", "film's_making": "The film is modelled by 7 cubic, periodic and stoichiometric cells of 153 atoms, with no surface and no hydrogen of their own. A learned potential cooled each from a melt, at 30 K/ps from 1,900 to 700 K, at no pressure. Most compositions were cooled more slowly, but those like this one then tend to crystallise. 3 more of this film's cells were dropped for beginning to crystallise. r²SCAN relaxed the cells to zero pressure, though a cube keeps a shear stress of about 1 GPa, and aged them: it put a vacancy (neutral, and +2) or a proton at each O, or a hydride beside each metal atom, relaxed, undid that and relaxed again, and kept any form that was over 0.04 eV lower with no O–O or metal–metal bond. A wider search can still find lower ones. A sputtered or ALD film isn't made so, and its structure may differ.", "known_errors": "At three sites in r²SCAN with a whole hole, a 3×3×3 mesh in place of the four k-points changed the cross-section by 1% on average, and moved the edge and peaks by at most 0.1 eV, though a faint peak can come or go. No larger cell was tried, and no second code has repeated a spectrum.", "lab_check": "Six measured peaks of crystalline β-Ga₂O₃, In₂O₃ and Mg(OH)₂ were compared with our nearest ones. On the scale that we had fixed beforehand, from the highest peaks of ZnO and MgO, r²SCAN's with a whole hole were 1.0 eV off on average, or 30% of the peaks' spacing, which misses our bar of 15%. That matched different peaks of MgO, so after seeing the spectra we set the scale here on ZnO alone. On it the miss is 0.5 eV (15%) with a whole hole in either functional, which is no fresh test. Half a hole does as well on the oxides, but gives no separate first peak in the hydroxide. The heights weren't checked, and we found no measured spectrum of a film like these or of a defect.", "series": "O K edges: oxygen vacancies in amorphous In–Zn oxide (In:Zn = 1:3)", "cell": {"name": "cell 6, site 74", "atoms_with_no_defect": "In18 Zn54 O81", "side_Å": 12.46, "film's_density_g/cm³": 6.03}, "charge": "+2", "metals_about_the_vacant_site_in_the_perfect_film": "InZn3", "atoms_within_4_Å_of_the_defect_or_described_below,_by_their_numbers_in_this_cell,_xyz_in_Å": "the vacant site: 0.00 0.00 0.00; O 138: -1.40 0.68 0.14; Zn 68: -0.59 1.57 -1.31; Zn 51: -0.63 0.32 2.01; In 9: -2.10 -1.44 -0.09; Zn 32: 2.57 0.56 -0.91; O 148: 2.47 1.33 0.84; O 127: -1.78 -1.28 2.01; O 140: -0.64 -3.05 0.04; In 13: 1.53 -2.87 -0.11; O 111: 2.93 -1.38 -0.64; O 150: -2.03 -1.55 -2.16; O 142: 2.04 0.13 -2.74; O 78: 0.31 3.27 -1.02; Zn 45: -2.61 1.96 1.22; Zn 25: 1.58 3.11 0.55; O 110: 0.55 0.17 3.51; Zn 19: -0.67 -2.87 2.08; O 72: 1.28 -2.70 2.07; O 84: -0.39 1.77 -3.15; Zn 47: -0.40 -2.30 -2.92; O 114: 1.31 -2.83 -2.27; O 133: -1.90 1.47 3.08", "about_this_form": ["A wider search in r²SCAN has since found a lower form at this site and charge."], "O": "atom 138", "is": "the most changed O within 4 Å", "neighbours_(and_how_many_O_each_metal_has)": "Zn at 1.89 Å (3 O), Zn at 2.06 Å (4 O), Zn at 2.06 Å (4 O), In at 2.25 Å (5 O)", "from_the_defect_Å": 1.57, "in_the_perfect_film": "Zn at 1.98 Å (4 O), Zn at 2.04 Å (4 O), In at 2.20 Å (6 O), In at 2.24 Å (5 O)", "moved_from_there_Å": 1.26, "initial-state_shift_in_r²SCAN_eV": 1.23, "of_which_the_change_from_the_perfect_film_eV": 1.03, "absorption_in_the_perfect_film": {"cross-section_in_Mb_at_every_0.5_eV_from_528_eV": {"r²SCAN, whole hole": "0.00 0.00 0.00 0.00 0.00 0.01 0.06 0.16 0.39 0.70 0.98 1.06 0.93 0.82 0.79 0.79 0.76 0.72 0.73 0.75 0.70 0.60 0.50 0.48 0.50 0.50 0.46 0.42 0.42 0.44 0.45 0.45 0.40 0.34 0.31 0.32 0.34 0.33 0.32 0.31 0.32", "r²SCAN, half a hole": "0.00 0.00 0.00 0.00 0.02 0.05 0.12 0.25 0.44 0.70 0.94 0.98 0.93 0.88 0.90 0.94 0.92 0.94 0.96 0.91 0.84 0.73 0.67 0.67 0.67 0.64 0.56 0.53 0.55 0.54 0.53 0.49 0.43 0.39 0.38 0.40 0.40 0.38 0.37 0.37 0.36", "LAK, whole hole": "0.00 0.00 0.00 0.00 0.00 0.01 0.06 0.19 0.44 0.75 0.99 1.01 0.88 0.80 0.77 0.77 0.73 0.69 0.70 0.71 0.67 0.57 0.47 0.46 0.48 0.49 0.46 0.41 0.42 0.45 0.45 0.44 0.39 0.32 0.30 0.31 0.33 0.32 0.31 0.30 0.31"}, "peaks_in_eV_(and_Mb)": {"r²SCAN, whole hole": "533.4 (1.07), 543.1 (0.45)", "r²SCAN, half a hole": "533.3 (0.99), 536.9 (0.96)", "LAK, whole hole": "533.3 (1.03), 540.4 (0.49), 542.9 (0.45)"}, "edge_eV": {"r²SCAN, whole hole": 531.72, "r²SCAN, half a hole": 531.49, "LAK, whole hole": 531.64}, "mean_energy_eV": {"r²SCAN, whole hole": 538.28, "r²SCAN, half a hole": 538.43, "LAK, whole hole": 538.23}}, "absorption_with_the_defect": {"cross-section_in_Mb_at_every_0.5_eV_from_528_eV": {"r²SCAN, whole hole": "0.00 0.00 0.00 0.00 0.00 0.00 0.01 0.05 0.26 0.72 1.09 1.22 1.26 1.10 0.87 0.73 0.76 0.75 0.60 0.53 0.51 0.47 0.41 0.38 0.41 0.45 0.44 0.39 0.39 0.41 0.42 0.44 0.48 0.47 0.42 0.39 0.38 0.38 0.42 0.44 0.42", "r²SCAN, half a hole": "0.00 0.00 0.00 0.00 0.00 0.01 0.03 0.13 0.40 0.71 0.90 1.11 1.32 1.29 1.03 0.94 1.04 0.94 0.81 0.77 0.69 0.58 0.49 0.50 0.53 0.54 0.50 0.46 0.47 0.48 0.50 0.56 0.58 0.52 0.46 0.42 0.42 0.45 0.50 0.49 0.46", "LAK, whole hole": "0.00 0.00 0.00 0.00 0.00 0.00 0.02 0.08 0.38 0.90 1.16 1.19 1.14 0.95 0.78 0.69 0.74 0.71 0.57 0.51 0.50 0.46 0.40 0.37 0.41 0.44 0.42 0.38 0.38 0.41 0.41 0.42 0.46 0.45 0.41 0.39 0.38 0.38 0.41 0.43 0.41"}, "peaks_in_eV_(and_Mb)": {"r²SCAN, whole hole": "533.9 (1.27), 536.2 (0.78), 540.6 (0.45), 544.2 (0.49)", "r²SCAN, half a hole": "534.2 (1.35), 536.0 (1.04), 540.3 (0.54), 543.8 (0.58), 547.2 (0.50)", "LAK, whole hole": "533.6 (1.19), 536.1 (0.74), 540.5 (0.44), 544.2 (0.47)"}, "edge_eV": {"r²SCAN, whole hole": 531.99, "r²SCAN, half a hole": 531.76, "LAK, whole hole": 531.84}, "mean_energy_eV": {"r²SCAN, whole hole": 538.46, "r²SCAN, half a hole": 538.55, "LAK, whole hole": 538.37}}, "change_from_the_perfect_film_eV": {"edge": {"r²SCAN, whole hole": 0.27, "r²SCAN, half a hole": 0.27, "LAK, whole hole": 0.2}, "mean energy": {"r²SCAN, whole hole": 0.18, "r²SCAN, half a hole": 0.11, "LAK, whole hole": 0.14}}, "run_times": ["r²SCAN ground state, with core levels and field gradients, in VASP, 2 runs (152 to 153 atoms): 536 to 562 s each on 16 vCPUs (Intel Xeon).", "r²SCAN single point with a core hole, and its absorption at that density, in VASP, 2 runs (152 to 153 atoms): 1,325 to 2,470 s each on 16 vCPUs (AMD EPYC, Intel Xeon).", "r²SCAN single point with half a core hole, and its absorption at that density, in VASP, 2 runs (152 to 153 atoms): 1,081 to 1,460 s each on 16 vCPUs (AMD EPYC, Intel Xeon).", "LAK single point with a core hole, and its absorption at that density, in VASP, 2 runs (152 to 153 atoms): 1,797 to 1,988 s each on 16 vCPUs (Intel Xeon).", "LAK ground state, with core levels and field gradients, in VASP, 2 runs (152 to 153 atoms): 721 to 790 s each on 16 vCPUs (AMD EPYC)."]}